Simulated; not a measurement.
{"formula": "Cs2U3(HPO3)4(PO4)2", "space_group": "C2/m", "property": "band gap", "method": {"name": "HSE06, without phonons or spin–orbit coupling", "program": "dft", "known_error": "We have no test on such magnets, and in our tests on four magnetic dioxides of actinides HSE06 missed the measured gap by 0.3 eV on average."}, "notes": ["The least direct gap is taken within one spin.", "Spin–orbit coupling, which is left out, splits a partly filled f shell, and may change this gap markedly.", "Coordinates of k are in the reciprocal axes of the conventional cell.", "The remaining notes are on the crystal's structure and ground state.", "The ground state's moments on uranium are the spins alone, without the orbital moments that spin–orbit coupling brings. The real moments on uranium, and their order, may be quite different, or they may vanish.", "r²SCAN+U can choose the wrong magnetic order, or give one to a crystal that really has none."], "caution": "The crystal's structure or ground state is in some doubt; see the notes after the results.", "structure": {"cell": {"a": 25.889, "b": 5.639, "c": 7.663, "beta": 99.49}, "sites": [["Cs", "4i", 0.1697, 0, 0.079], ["U", "2a", 0, 0, 0], ["U", "4i", 0.3206, 0, 0.4257], ["H", "4i", 0.0561, 0, 0.5854], ["H", "4i", 0.4632, 0, 0.345], ["P", "4i", 0.0853, 0, 0.4467], ["P", "4i", 0.2438, 0, 0.6875], ["P", "4i", 0.4314, 0, 0.178], ["O", "4i", 0.0453, 0, 0.2752], ["O", "4i", 0.2296, 0, 0.4837], ["O", "4i", 0.3038, 0, 0.7267], ["O", "4i", 0.3747, 0, 0.2021], ["O", "8j", 0.0541, 0.2762, 0.9174], ["O", "8j", 0.1181, 0.2247, 0.4622], ["O", "8j", 0.2201, 0.2213, 0.7636]], "relaxed_in": "r²SCAN+U (U = 1 eV on uranium)", "starting_structure": "a measured one from the Crystallography Open Database"}, "values": {"band_gap_eV": 3.38, "gap_type": "indirect, but nearly direct", "valence_top_at": "Γ", "conduction_bottom_at": "zone-boundary point k = (0, 0, 0.5)", "least_direct_gap_eV": 3.41, "least_direct_gap_at": "Γ", "band_gap_with_spin_orbit_eV": null, "sizes_of_the_largest_moments_within_atomic_spheres_μB": {"U": 1.71}}, "ground_state": {"method": "r²SCAN+U", "program": "dft", "energy_above_hull_meV_per_atom": 0, "band_gap_eV": 1.92, "band_gap_with_spin_orbit_eV": 1.66, "magnetic_order": "ferromagnetic", "kind_of_order_is_decided_in_this_method": false}, "notes_on_the_results": {"notes": ["Both edges belong to the majority spin.", "HSE06 with spin–orbit coupling isn't set up here for magnets. The change that the coupling makes in r²SCAN+U would leave a gap of 3.13 eV, but what it does to this partly filled shell there needn't hold in HSE06.", "The remaining notes are on the crystal's structure and ground state.", "The magnetic order is undecided, since the lowest states are too close to rank with confidence."]}, "run_times": {"this_property": ["HSE06 single point with band energies, 2 runs (35 atoms, 15 k-points, bands at 8 k-points, spin-polarised): 18 to 19 min each on 16 vCPUs (AMD EPYC).", "PBEsol+U single point, 2 runs (35 atoms, 6 k-points, spin-polarised): 31 s to 4.0 min each on 4 vCPUs (AMD EPYC).", "PBEsol+U search for the lowest filling of the orbitals (35 atoms, 6 k-points, spin-polarised, light settings): 4.1 min on 4 vCPUs (AMD EPYC).", "Together these used 11 vCPU-hours."]}}